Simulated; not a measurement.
{"formula": "Sn3Ge2Te6", "space_group": "R-3m", "property": "Bader charges", "method": {"name": "r²SCAN+rVV10, with Bader's analysis of the density", "program": "our DFT code", "known_error": "In our tests on over 100 crystals, our DFT code's and VASP's mean charges of an element differed by 0.01 e in the median, and by about 0.3 e at most, in perchlorates, where our DFT code's match a calculation with all the electrons."}, "notes": ["Sites are numbered by element in the order of the structure's list, and are given only where an element's atoms differ by 0.05 e or more.", "A Bader charge is not an oxidation state: in a salt it's usually smaller, and in an alloy it also counts how the atoms share the space.", "Our own script averages the atoms' charges, and gives any maximum of the density on a bond between two like atoms of a non-metal or metalloid to those atoms.", "Electrons between the atoms, as in an electride, count as an atom's unless the density has a maximum there.", "The values leave out spin–orbit coupling."], "values": {"mean_charges_e": {"Sn": 0.68, "Ge": 0.39, "Te": -0.47}, "charges_of_unlike_sites_e": {"Te1": -0.51, "Te2": -0.31, "Te3": -0.59}, "mean_basin_volumes_Å3": {"Sn": 24.0, "Ge": 21.4, "Te": 35.8}}, "structure": {"cell": {"a": 4.24, "c": 63.524}, "sites": [["Sn", "3a", 0, 0, 0], ["Sn", "6c", 0, 0, 0.272], ["Ge", "6c", 0, 0, 0.4549], ["Te", "6c", 0, 0, 0.0881], ["Te", "6c", 0, 0, 0.1898], ["Te", "6c", 0, 0, 0.3624]], "relaxed_in": "r²SCAN+rVV10", "starting_structure": "a calculated one from the Alexandria database"}, "ground_state": {"method": "r²SCAN+rVV10", "program": "our DFT code", "energy_above_hull_meV_per_atom": 24, "magnetic_order": "none"}, "run_times": {"this_property": ["Our DFT code, r²SCAN+rVV10 single point with Bader charges (11 atoms, 361 k-points): 17 s on 16 vCPUs (Intel Xeon)."]}}